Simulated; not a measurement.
{"formula": "C5H4CdN10", "space_group": "P-1", "property": "effective masses", "method": {"name": "r²SCAN+rVV10 without spin–orbit coupling or phonons, as the bare bands' conductivity masses, averaged over each edge's carriers at 300 K", "program": "The DFT code and BoltzTraP2 26.3.1"}, "notes": ["A carrier's mass is the harmonic mean over directions.", "The distance to the next band is the least at one k-point, among the states within 0.1 eV of the edge.", "A density-of-states mass gives the effective density of states at 300 K, and can lie under the conductivity mass where a band isn't parabolic.", "Values are capped at 50 mₑ. A heavier mass is only rough, and the interpolation's noise can make it far too light.", "Coordinates of k are in the reciprocal axes of the conventional cell.", "The remaining notes are on the crystal's structure and ground state.", "r²SCAN makes azides too stable beside N₂. So an azide can seem stable though the real one would release energy by giving off N₂.", "The gap in r²SCAN+rVV10 is typically 20 to 30% too narrow, by our tests."], "caution": "Some of these results are doubtful; see the notes after them.", "structure": {"cell": {"a": 3.58, "b": 11.206, "c": 11.719, "alpha": 73.2, "beta": 80.84, "gamma": 88.84}, "sites": [["Cd", "2i", 0.1639, -0.0034, 0.1381], ["C", "2i", 0.1098, 0.3712, 0.3778], ["C", "2i", 0.0908, 0.2305, 0.2599], ["C", "2i", 0.017, 0.5407, 0.7145], ["C", "2i", 0.0865, 0.5732, 0.8168], ["C", "2i", 0.291, 0.0703, 0.3788], ["N", "2i", 0.0373, 0.6863, 0.8301], ["N", "2i", 0.1641, 0.2566, 0.3625], ["N", "2i", 0.1717, 0.1108, 0.271], ["N", "2i", 0.2922, 0.154, 0.4389], ["N", "2i", 0.2693, 0.8928, 0.9829], ["N", "2i", 0.316, 0.7823, 0.027], ["N", "2i", 0.3743, 0.1277, 0.7696], ["N", "2i", 0.3693, 0.6798, 0.0703], ["N", "2i", 0.4525, 0.2259, 0.6944], ["N", "2i", 0.5345, 0.3198, 0.6224], ["H", "2i", 0.1756, 0.3839, 0.4605], ["H", "2i", 0.0639, 0.4472, 0.708], ["H", "2i", 0.1893, 0.5035, 0.8896], ["H", "2i", 0.3828, 0.9762, 0.4142]], "relaxed_in": "r²SCAN+rVV10", "starting_structure": "a measured one from the Crystallography Open Database"}, "values": {"electron_mass_mₑ": 18, "electron_masses_by_direction_mₑ": {"along a": 6.3, "at 17° from the normal to the ac plane": "over 50", "at 20° from c": "over 50"}, "electron_density_of_states_mass_mₑ": 15, "effective_density_of_conduction_states_at_300_K_per_cm3": 1.4e+21, "conduction_bottom_at": "zone-boundary point k = (0, 0, 0.5)", "distance_to_the_next_conduction_band_eV": 0.03, "hole_mass_mₑ": 3.0, "hole_masses_by_direction_mₑ": {"along a": 1.0, "at 7° from [01−1]": "over 50", "at 5° from [1−1−1]": "over 50"}, "hole_density_of_states_mass_mₑ": 5.3, "effective_density_of_valence_states_at_300_K_per_cm3": 3.1e+20, "valence_top_at": "zone-boundary point k = (0, 0.5, 0)", "distance_to_the_next_valence_band_eV": 0.03}, "ground_state": {"method": "r²SCAN+rVV10", "program": "dft", "energy_above_hull_meV_per_atom": 318, "magnetic_order": "none"}, "notes_on_the_results": {"notes": ["The conduction band comes within 0.02 eV of its bottom at the zone-boundary point k = (0, 0.5, 0) too.", "Electrons, whose edge lies at the zone-boundary point k = (0, 0, 0.5): 6.30 mₑ along a, 250 at 17° from the normal to the ac plane and 900 at 20° from c, with a harmonic mean of 18.3. Their band comes within 0.02 eV of that edge at the zone-boundary point k = (0, 0.5, 0), where the gap counts as direct. Their density-of-states mass, with all bands and valleys, is 14.6 mₑ. At the edge's own wavevector, the next band lies 0.04 eV higher. Among the states within 0.1 eV of the edge, that vertical distance falls to about 0.03 eV.", "Holes, whose edge lies at the zone-boundary point k = (0, 0.5, 0): 1.03 mₑ along a, 54 at 7° from [01−1] and 1600 at 5° from [1−1−1], with a harmonic mean of 3.02. Their density-of-states mass, with all bands and valleys, is 5.34 mₑ. At the edge's own wavevector, the next band lies 0.06 eV lower. Among the states within 0.1 eV of the edge, that vertical distance falls to about 0.03 eV.", "The remaining notes are on the crystal's structure and ground state.", "The crystal's relaxation moved far from the starting structure.", "Its volume ends 6% smaller than in the measured structure from which it began. The calculation leaves out thermal and zero-point expansion."], "on_the_method": {"known_error": "We have no test on bands as narrow as its electrons' and holes', whose masses depend strongly on the functional, and whose real carriers often hop as small polarons."}}, "run_times": {"this_property": ["r²SCAN+rVV10 single point with band energies, 5 runs (40 atoms, 24 k-points): from 9 s (bands at 1 k-point) to 37 s (bands at 320 k-points) on 16 vCPUs (AMD EPYC), summing to 1.9 min.", "BoltzTraP2, band interpolation and Boltzmann transport (40 atoms, 6 bands, 178 irreducible k-points): 3 s on 4 vCPUs (Intel Xeon).", "Together these used 31 vCPU-minutes."]}}